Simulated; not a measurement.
{"formula": "MgBe2P2", "space_group": "P-3m1", "property": "Seebeck coefficient against doping and temperature", "of": {"carriers": "holes"}, "method": {"name": "Boltzmann equation at a constant relaxation time, on r²SCAN's bands with spin–orbit coupling", "program": "The DFT code and BoltzTraP2 26.3.1", "known_error": "In our only tests with gaps over 1 eV in r²SCAN, on three oxides and TiCoSb, whose gaps reach 2.2 eV, it fell short of all 14 measured coefficients, typically by a third."}, "notes": ["BoltzTraP2 interpolated the bands from 216 k-points that symmetry leaves distinct, and misses further points near the edges by about 1 meV.", "Each mass is that of one parabolic band with as many holes and the same conductivity or Seebeck coefficient.", "The values without an axis are for grains of all orientations side by side.", "While one sign of carrier conducts, the coefficient depends on how the relaxation time changes with energy, and not on its length. The second set of values has scattering in proportion to the density of states, which in doped crystals missed measurements by more, nearly always falling short, and sometimes had the wrong sign.", "Doping only moves the Fermi level in the static crystal's bands, which is crude at 10²¹ per cm³. Phonon drag and polarons are left out, and whether the crystal can be so doped or so heated isn't calculated."], "caution": "Some of these results are doubtful; see the notes after them.", "structure": {"cell": {"a": 3.645, "c": 6.203}, "sites": [["Mg", "1a", 0, 0, 0], ["Be", "2d", "1/3", "2/3", 0.3738], ["P", "2d", "1/3", "2/3", 0.7329]], "relaxed_in": "r²SCAN", "starting_structure": "a calculated one from the Materials Project"}, "values": {"net_doping_per_cm3": [1e+18, 1e+19, 1e+20, 1e+21], "seebeck_coefficient_microvolt_per_K": {"300 K": [494, 303, 137, 36], "600 K": [598, 401, 212, 74], "900 K": [628, 457, 264, 108]}, "seebeck_coefficient_with_scattering_by_density_of_states_microvolt_per_K": {"300 K": [400, 218, 97, 10], "600 K": [529, 334, 160, 32], "900 K": [518, 392, 205, 58]}, "seebeck_coefficient_by_axis_microvolt_per_K": {"a": {"300 K": [495, 304, 139, 36], "600 K": [601, 404, 214, 71], "900 K": [637, 458, 265, 104]}, "c": {"300 K": [489, 296, 126, 34], "600 K": [585, 388, 199, 88], "900 K": [573, 451, 261, 132]}}, "conductivity_over_relaxation_time_1e18_per_ohm_m_s": {"300 K": [0.04, 0.4, 4.2, 41], "600 K": [0.042, 0.42, 4.2, 41], "900 K": [0.043, 0.42, 4.2, 40]}, "conductivity_over_relaxation_time_by_axis_1e18_per_ohm_m_s": {"a": {"300 K": [0.05, 0.5, 5.2, 54], "600 K": [0.053, 0.53, 5.4, 53], "900 K": [0.055, 0.53, 5.4, 52]}, "c": {"300 K": [0.021, 0.21, 2.0, 15], "600 K": [0.02, 0.2, 1.9, 16], "900 K": [0.02, 0.19, 1.9, 18]}}, "undoped_seebeck_coefficient_microvolt_per_K": {"600 K": -325, "900 K": -216}, "undoped_seebeck_coefficient_with_scattering_by_density_of_states_microvolt_per_K": {"600 K": -674, "900 K": -485}, "undoped_seebeck_coefficient_by_axis_microvolt_per_K": {"a": {"600 K": -122, "900 K": -63}, "c": {"600 K": -717, "900 K": -517}}, "undoped_conductivity_over_relaxation_time_1e18_per_ohm_m_s": {"600 K": 0.0002, "900 K": 0.012}, "undoped_conductivity_over_relaxation_time_by_axis_1e18_per_ohm_m_s": {"a": {"600 K": 0.0002, "900 K": 0.012}, "c": {"600 K": 0.00021, "900 K": 0.012}}, "undoped_carriers_of_each_sign_per_cm3": {"600 K": 1600000000000000.0, "900 K": 9.4e+16}, "fermi_level_below_the_valence_band_top_eV": {"300 K": [-0.07, -0.01, 0.08, 0.33], "600 K": [-0.21, -0.09, 0.05, 0.32], "900 K": [-0.37, -0.19, 0.0, 0.3]}, "conductivity_mass_in_electron_masses": {"300 K": [0.7, 0.7, 0.68, 0.68], "600 K": [0.68, 0.68, 0.67, 0.69], "900 K": [0.67, 0.67, 0.67, 0.7]}, "seebeck_mass_in_electron_masses": {"300 K": [1.0, 1.0, 1.2, 1.2], "600 K": [1.1, 1.1, 1.1, 1.3], "900 K": [1.2, 1.2, 1.2, 1.3]}, "highest_power_factor_over_relaxation_time_1e10_W_per_m_K2_s": {"300 K": 7.9, "600 K": 23, "900 K": 47}, "doping_at_that_power_factor_per_cm3": {"300 K": 1e+20, "600 K": 3e+20, "900 K": 1e+21}, "seebeck_coefficient_at_that_power_factor_microvolt_per_K": {"300 K": 118, "600 K": 127, "900 K": 108}, "gap_of_these_bands_eV": 1.05}, "ground_state": {"method": "r²SCAN", "program": "dft", "energy_above_hull_meV_per_atom": 0, "magnetic_order": "none"}, "notes_on_the_results": {"notes": ["The undoped crystal's own electrons and holes change the coefficient by 10 μV/K or more up to 10¹⁸ per cm³ at 900 K, and the second set's often at heavier doping and lower temperature too. Those values hang on the gap, and on giving electrons and holes the same relaxation time. r²SCAN usually makes a gap too narrow. HSE06 gives these bands a gap of 1.26 eV.", "The bands have a gap of 1.05 eV, against a gap of 1.07 eV without spin–orbit coupling.", "Within 0.3 eV of their top, the valence bands have maxima at Γ (one valley) and at Γ (one valley, 0.04 eV lower).", "The undoped values hang on the gap, and the coefficient above all on the assumption that electrons and holes have the same relaxation time. At 600 and 900 K they hold only for a perfect crystal, since a real one's defects can outnumber so few carriers. At 600 K the coefficient can be tens of μV/K off, since the sums count no state over 18 kT from the Fermi level. At 300 K the gap is too wide for the sums to give them.", "The highest power factor is sought among the dopings of 10¹⁷ to 10²¹ per cm³ that give the coefficient the carriers' own sign, and leave the Fermi level within 0.5 eV of the gap. At 900 K it is still rising at one of those limits.", "The remaining notes are on the crystal's structure and ground state.", "At its size, the gap in r²SCAN is typically 20 to 40% too narrow, by our tests, and can be under half the real one."]}, "run_times": {"this_property": ["r²SCAN+SOC single point with band energies, 2 runs (5 atoms, 196 k-points): 12 s (bands at 46 k-points) and 13 s (bands at 72 k-points) on 4 vCPUs (Intel Xeon).", "r²SCAN+SOC single point with band energies (5 atoms, 196 k-points, bands at 138 k-points): 11 s on 16 vCPUs (Intel Xeon).", "BoltzTraP2, band interpolation and Boltzmann transport (5 atoms, 5 bands, 216 irreducible k-points): 5 s on 4 vCPUs (AMD EPYC).", "BoltzTraP2, band interpolation and search for valleys (5 atoms, 5 bands, 216 irreducible k-points): 3 s on 4 vCPUs (AMD EPYC).", "Together these used 5.1 vCPU-minutes."]}}